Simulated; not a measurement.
{"formula": "ScNi2Si2", "space_group": "P4/nmm", "property": "optical response and colour of a metal", "method": {"name": "r²SCAN", "program": "dft", "known_error": "In our tests on 21 metals, its reflectance near 633 nm missed the measured one by 4 percentage points in the median, but by 19 to 28 in copper, TiN and AuAl₂, and in an earlier test by 38 in VN."}, "notes": ["The spectrum is that of independent particles, without local fields or spin–orbit coupling. The free electrons' damping isn't calculated, but taken as 0.1 eV. The transitions between bands are smeared by 0.1 eV, and their lifetimes, which would smooth peaks and dips, are left out.", "A reflectance is a flat surface's at normal incidence, and the colour is that of its mirror reflection in daylight. They and ε are means over polarisations. The film is free-standing and has that mean ε, and the sunlight is AM1.5G. The sphere is far smaller than the wavelength, and a value for a range is a mean over photon energy. The dip is the lowest clear local minimum from 390 to 750 nm, and its place is only rough.", "The lowest plasmon is taken as the first energy at which ε₁ rises through zero with an ε₂ under 2, or under 5 if that zero is sharp. The strongest peak of energy loss can lie far higher. Over 8 eV ε₁ often grazes zero, so the plasmon can be many eV wide, and another zero could have counted. Its energy hasn't been tested against measurement."], "structure": {"origin_choice": 2, "cell": {"a": 3.786, "c": 9.49}, "sites": [["Sc", "2c", 0.25, 0.25, 0.25], ["Ni", "2a", 0.75, 0.25, 0], ["Ni", "2c", 0.25, 0.25, 0.6316], ["Si", "2b", 0.75, 0.25, 0.5], ["Si", "2c", 0.25, 0.25, 0.866]], "relaxed_in": "r²SCAN", "starting_structure": "a calculated one from the Alexandria database"}, "values": {"unscreened_plasma_energy_of_free_electrons_eV": 5.03, "least_unscreened_plasma_energy_over_polarisations_eV": 4.47, "polarisation_of_plasmon_and_onset": "across c", "lowest_plasmon_eV": 18.35, "interband_onset_eV": null, "reflectance_percent": {"450 nm": 45, "550 nm": 42, "633 nm": 49, "650 nm": 49}, "permittivity_at_633_nm": {"ε1": 1.1, "ε2": 14}, "dip_in_reflectance": {"wavelength_nm": 550, "reflectance_percent": 42}, "interband_ε2": {"0.5 eV": 36, "0.75 eV": 29, "1 eV": 26, "1.25 eV": 20, "1.5 eV": 13, "2 eV": 13, "3 eV": 14, "5 eV": 7.4}, "colour_CIELAB": {"L*": 72, "a*": 4, "b*": -2, "C*": 4}, "sunlight_absorbed_by_an_opaque_piece_percent": 43, "daylight_through_a_10_nm_film_percent": 34, "width_of_hyperbolic_range_eV": 0.0, "absorption_of_a_small_sphere_in_water_um2_per_um3": {"400 to 700 nm": 17, "700 to 1350 nm": 8.0}, "mean_interband_ε2_from_800_to_2500_nm": 24}, "ground_state": {"method": "r²SCAN", "program": "dft", "energy_above_hull_meV_per_atom": 0, "magnetic_order": "none"}, "notes_on_the_results": {"notes": ["The free electrons' plasma energy is 5.03 eV (5.3 across c and 4.5 along c). The plasmon is given for light polarised across c, where the crystal conducts best. That polarisation's ε₁ first rises through zero at 1.68 eV, but with an ε₂ of 10 that is too damped to count as a plasmon. The lowest zero that is sharp, or has little loss, is the plasmon at 18.35 eV.", "For light polarised across c, the ε₂ of the transitions between bands is already over 1 at 0.3 eV, the lowest energy that is looked at, so no onset is given. A clear window, in which it stays under 1 just above the plasmon, is looked for only where the plasmon lies under 5 eV.", "At 633 nm, by axis, ε is 3.9 + 16i across c and −4.4 + 9.3i along c. Depending on the polarisation, it reflects 46% across c and 53% along c, a contrast of 7 points.", "The absorption of a small sphere of it in water has no strong, clear peak between 0.5 and 5 eV, but rises to 59 μm² per μm³ by 5 eV. The sphere's plasmon needs ε₁ near −3.5 and a small ε₂.", "From 5.71 eV to 6.57 eV, ε₁ is negative for one polarisation and positive for another, and that is the widest of several such stretches. But to count as hyperbolic it has to be larger in size than ε₂ in both, and no such range is 0.05 eV wide. Within that stretch it comes nearest at 5.81 eV, where ε is 0.52 + 9.0i across c and −0.38 + 7.2i along c."]}, "run_times": {"this_property": ["r²SCAN single point with independent-particle optics (10 atoms, 432 k-points, 131 bands, k·p interpolation between the k-points): 86 s on 4 vCPUs (AMD EPYC)."]}}